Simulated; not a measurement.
{"formula": "Na3LaTi2Nb2O12", "space_group": "C2", "property": "effective masses", "method": {"name": "r²SCAN without spin–orbit coupling or phonons, as the bare bands' conductivity masses, averaged over each edge's carriers at 300 K", "program": "The DFT code and BoltzTraP2 26.3.1", "known_error": "In our tests against HSE06 with spin–orbit coupling, r²SCAN's mean masses were 8% off for the electrons of 12 semiconductors and 13% off for the holes of nine, which were mostly too light."}, "notes": ["A carrier's mass is the harmonic mean over directions.", "The distance to the next band is the least at one k-point, among the states within 0.1 eV of the edge.", "Values are capped at 50 mₑ. A heavier mass is only rough, and the interpolation's noise can make it far too light.", "Coordinates of k are in the reciprocal axes of the conventional cell.", "The remaining notes are on the crystal's structure and ground state.", "The gap in r²SCAN is typically 20 to 30% too narrow, by our tests."], "values": {"electron_mass_mₑ": 0.76, "electron_masses_by_direction_mₑ": {"at 7° from c": 0.48, "at 7° from the normal to the bc plane": 0.54, "along b": 38}, "electron_density_of_states_mass_mₑ": 1.8, "effective_density_of_conduction_states_at_300_K_per_cm3": 5.9e+19, "conduction_bottom_at": "Γ", "distance_to_the_next_conduction_band_eV": 0.41, "hole_mass_mₑ": 2.0, "hole_masses_by_direction_mₑ": {"along b": 1.2, "along c": 1.5, "along a": "over 50"}, "hole_density_of_states_mass_mₑ": 5.1, "effective_density_of_valence_states_at_300_K_per_cm3": 2.9e+20, "valence_top_at": "near k = (0.35, 0, 0)", "distance_to_the_next_valence_band_eV": 0.14}, "structure": {"cell": {"a": 7.685, "b": 7.943, "c": 7.782, "beta": 90.14}, "sites": [["Na", "2a", 0, 0, 0], ["Na", "2a", 0, 0.4735, 0], ["Na", "2b", 0, 0.4676, 0.5], ["La", "2b", 0, 0.9815, 0.5], ["Ti", "4c", 0.2467, 0.7306, 0.7491], ["Nb", "4c", 0.2466, 0.7341, 0.2391], ["O", "4c", 0.0005, 0.2176, 0.2887], ["O", "4c", 0.0023, 0.7948, 0.7755], ["O", "4c", 0.2179, 0.5023, 0.2571], ["O", "4c", 0.2146, 0.2473, 0.0029], ["O", "4c", 0.2215, 0.5039, 0.7412], ["O", "4c", 0.2173, 0.7581, 0.5015]], "relaxed_in": "r²SCAN", "starting_structure": "a calculated one from the Alexandria database"}, "ground_state": {"method": "r²SCAN", "program": "dft", "energy_above_hull_meV_per_atom": 16, "magnetic_order": "none"}, "notes_on_the_results": {"notes": ["Holes, whose edge lies at a point near k = (0.35, 0, 0): 1.22 mₑ along b, 1.50 along c and 120 along a, with a harmonic mean of 2.00. Their density-of-states mass, with all bands and valleys, is 5.09 mₑ. At the edge's own wavevector, the next band lies 0.32 eV lower. Among the states within 0.1 eV of the edge, that vertical distance falls to about 0.14 eV."]}, "run_times": {"this_property": ["r²SCAN single point with band energies, 6 runs (20 atoms, 36 k-points): from 11 s (bands at 68 k-points) to 74 s (bands at 320 k-points) on 16 vCPUs, summing to 3.9 min.", "BoltzTraP2, band interpolation and Boltzmann transport (20 atoms, 5 bands, 647 irreducible k-points): 34 s on 4 vCPUs (AMD EPYC).", "Together these used 64 vCPU-minutes."]}}